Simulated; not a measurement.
{"formula": "C11H12O5", "space_group": "Cc", "property": "refractive index and optical absorption", "method": {"name": "r²SCAN+rVV10 by independent particles, moved to HSE06's gap, without excitons, local fields, phonons or spin–orbit coupling", "program": "dft", "known_error": "In our tests on three crystals of molecules or rare-gas atoms the refractive index was 6 to 9% too high, partly because their relaxed cells are denser than the measured ones."}, "notes": ["Local fields, which are strong in a molecule or a molecular ion, would lower the index most along its bonds, and can halve the birefringence, though they hardly changed a carbonate's.", "The onsets rest on HSE06's gap, which is too narrow in such crystals, and leave out excitons, which lower a real edge and so take back much of that error, or reverse it. In our two tests, that gap lay 0.3 and 0.4 eV above the measured edge of absorption.", "The remaining notes are on the crystal's structure and ground state.", "In a crystal of molecules, the gap in r²SCAN+rVV10 was typically 35 to 45% narrower than by G₀W₀ in our tests."], "values": {"refractive_index_at_long_wavelengths": 1.67, "electronic_permittivity": 2.79, "refractive_index_at_589_nm": 1.7, "refractive_index_at_589_nm_by_polarisation": {"along b": 1.65, "at 41° from c": 1.65, "at 44° from a": 1.79}, "birefringence_at_long_wavelengths": 0.132, "birefringence_at_589_nm": 0.149, "abbe_number": 34, "onset_of_direct_absorption_at_1_per_μm_eV": 4.91, "onset_above_band_gap_eV": 0.08, "onset_of_direct_absorption_at_10_per_μm_eV": 4.92, "direct_absorption_at_589_nm_per_μm": 0, "efficiency_of_an_ideal_solar_cell_0.5_μm_thick_by_direct_absorption_percent": 0.0}, "structure": {"cell": {"a": 6.028, "b": 12.18, "c": 13.332, "beta": 92.59}, "sites": [["C", "4a", 0, 0.0033, 0], ["C", "4a", 0.0095, 0.1314, 0.3605], ["C", "4a", 0.0481, 0.2772, 0.624], ["C", "4a", 0.1295, 0.4305, 0.2356], ["C", "4a", 0.1464, 0.1519, 0.9211], ["C", "4a", 0.2501, 0.1346, 0.3719], ["C", "4a", 0.2546, 0.0057, 0.5162], ["C", "4a", 0.3233, 0.0322, 0.6249], ["C", "4a", 0.3358, 0.1159, 0.993], ["C", "4a", 0.3548, 0.1874, 0.0844], ["C", "4a", 0.3616, 0.081, 0.4452], ["H", "4a", 0.041, 0.4136, 0.9527], ["H", "4a", 0.0587, 0.2261, 0.6903], ["H", "4a", 0.0558, 0.3586, 0.2696], ["H", "4a", 0.0976, 0.5045, 0.2784], ["H", "4a", 0.1294, 0.2404, 0.9162], ["H", "4a", 0.1629, 0.1174, 0.8459], ["H", "4a", 0.2041, 0.2995, 0.5916], ["H", "4a", 0.1995, 0.2085, 0.1186], ["H", "4a", 0.3071, 0.4202, 0.2281], ["H", "4a", 0.3333, 0.1838, 0.3174], ["H", "4a", 0.4125, 0.489, 0.0683], ["H", "4a", 0.4957, 0.1123, 0.9576], ["O", "4a", 0.0382, 0.4434, 0.1339], ["O", "4a", 0.2011, 0.0263, 0.6941], ["O", "4a", 0.4012, 0.3185, 0.7966], ["O", "4a", 0.3985, 0.4267, 0.9286], ["O", "4a", 0.4519, 0.3906, 0.4663]], "relaxed_in": "r²SCAN+rVV10", "starting_structure": "a measured one from the Crystallography Open Database"}, "ground_state": {"method": "r²SCAN+rVV10", "program": "dft", "energy_above_hull_meV_per_atom": 268, "magnetic_order": "none"}, "notes_on_the_results": {"notes": ["Every transition is moved up by 1.01 eV, which makes the least direct gap 4.91 eV, as in HSE06. The band gap in HSE06 is 4.83 eV, and without phonons nothing is absorbed between the two.", "The transition across r²SCAN+rVV10's least direct gap, at Γ, is weak: its Kane energy 2|p|²/m is 0.25 eV, as a mean over polarisations. The first transition at that point whose mean Kane energy is 1 eV or more lies 1.72 eV higher. But absorption is strong just above that gap, so the transition across the least direct gap doesn't describe the edge.", "The polarisations' onsets lie close together: their spread, from where one reaches 1 per μm to where all do, is 0.03 eV.", "Up to 12 eV, the mean ε₂, smoothed by 0.1 eV, has 5 peaks, of which the lowest in energy and the most prominent are 2.3 at 5.0 eV, 1.3 at 5.8 eV, 1.9 at 6.7 eV and 1.8 at 9.2 eV.", "The remaining notes are on the crystal's structure and ground state.", "Its volume ends 6% smaller than in the measured structure from which it began. The calculation leaves out thermal and zero-point expansion."]}, "run_times": {"this_property": ["HSE06 single point with band energies (56 atoms, 12 k-points, bands at 5 k-points): 56 s on 16 vCPUs (Intel Xeon).", "r²SCAN+rVV10 single point with independent-particle optics (56 atoms, 40 k-points, 20-point k-mesh for the optics, 212 bands, k·p interpolation between the k-points): 57 s on 16 vCPUs (Intel Xeon).", "r²SCAN+rVV10 single point with independent-particle optics (56 atoms, 40 k-points, 1 k-point for the optics, 81 empty bands): 58 s on 16 vCPUs (Intel Xeon).", "Together these used 46 vCPU-minutes."]}}